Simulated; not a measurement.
{"formula": "K3ScP2", "space_group": "Ibam", "property": "relaxed structure and formation energy", "method": {"name": "r²SCAN+rVV10", "program": "dft"}, "notes": ["A learned potential took the relaxation's first steps, and DFT finished it. No distortion of lower symmetry was looked for, except any that an order of spins or orbitals brings, so the crystal may be unstable against one.", "The hull is built from a list of measured and predicted phases of these elements, in the same method. Most of those were relaxed by a learned potential and then loosely by DFT, which in a few left the potential's cell as it was.", "In our tests the cohesive energies of 22 transition metals missed by 0.4 eV per atom on average, and a compound carries its elements' errors in proportion.", "A label such as K1 counts that element's sites, in the structure's order.", "Our list of phases has no other structure of this formula, so none was compared.", "The gap in r²SCAN+rVV10 is typically 20 to 30% too narrow, by our tests."], "structure": {"cell": {"a": 7.683, "b": 14.488, "c": 6.727}, "sites": [["K", "4a", 0, 0, 0.25], ["K", "8j", 0.2097, 0.3115, 0], ["Sc", "4b", 0.5, 0, 0.25], ["P", "8j", 0.1855, 0.5944, 0]], "relaxed_in": "r²SCAN+rVV10", "before_relaxation": {"source": "a guess, made by putting other elements into another crystal's structure, and relaxing or resizing it with learned potentials", "space_group": "Ibam", "cell": {"a": 7.736, "b": 14.526, "c": 6.768}, "sites": [["K", "4a", 0, 0, 0.25], ["K", "8j", 0.2092, 0.3118, 0], ["Sc", "4b", 0.5, 0, 0.25], ["P", "8j", 0.185, 0.5939, 0]]}}, "values": {"formation_energy_eV_per_atom": -0.832, "energy_above_hull_meV_per_atom": 0, "cohesive_energy_eV_per_atom": 3.18, "band_gap_eV": 1.5, "gap_is_direct": true, "least_direct_gap_eV": 1.5, "density_g_per_cm3": 1.99, "volume_Å3_per_atom": 31.2, "magnetic_order": "none", "dimensions_of_bonding": 3, "is_polar": false, "nearest_neighbours_Å": {"Sc–P": 2.59, "K–P": 3.25}, "neighbours": {"K1": "4 P at 3.25 Å [KP₄, with angles of 84, 118 and 130°]", "K2": "4 P (1 at 3.25, 1 at 3.33 and 2 at 3.63 Å) and 2 Sc at 3.59 Å [KP₄, with angles of 78, 112, 129 and 135°; 1 more P at 4.10 Å]", "Sc": "4 P at 2.59 Å and 2 Sc at 3.36 Å [ScP₄ tetrahedron, angles 99 to 116°]", "P": "2 Sc at 2.59 Å (81° apart) and 6 K (3 at 3.25, 1 at 3.33 and 2 at 3.63 Å)"}, "shortest_distances_of_other_pairs_Å": {"K–K": 3.36}, "lowest_mixture_of_other_formulas": [{"formula": "K3P", "space_group": "P6_3/mmc", "share_of_atoms": 0.667, "formation_energy_eV_per_atom": -0.36, "structure_is_from": "the Materials Project"}, {"formula": "ScP", "space_group": "Fm-3m", "share_of_atoms": 0.333, "formation_energy_eV_per_atom": -1.709, "structure_is_from": "the Materials Project"}], "energy_above_that_mixture_meV_per_atom": -22}, "notes_on_the_results": {"notes": ["Through its 4 P, Sc shares edges with 2 Sc. That count leaves out K.", "The formation energy is relative to bcc K, hcp Sc (ferromagnetic in r²SCAN+rVV10, unlike the real metal; the moments lower that metal by about 40 meV per Sc atom) and black P (measured enthalpies usually start from red P or else from white P, which lies higher).", "The relaxed crystal is itself among the listed phases, one built by analogy with a form of K₃InP₂.", "No moments survive from a start with parallel spins.", "The band gap is direct, at Γ."], "on_the_method": {"known_error": "On compounds with a large volume per atom in our tests, it missed measured formation enthalpies by 0.06 eV per atom and volumes by 1.7% on average. Its competing phases and elements may have used any of our builds. Put on one zero, their energies agreed within 0.13 meV per atom in nine of ten, but about one magnetic run in fifty ended in another state."}}, "run_times": {"relaxation_and_ground_state": ["The learned potential PET-MAD, first guess at the structure, which DFT may not use (12 atoms): 15 s on 4 vCPUs (AMD EPYC).", "r²SCAN+rVV10 single point, 2 runs (12 atoms): 15 s (120 k-points) and 16 s (32 k-points, spin-polarised) on 4 vCPUs (AMD EPYC).", "r²SCAN+rVV10 relaxation (12 atoms, 32 k-points, 5 steps): 10 s on 16 vCPUs (AMD EPYC).", "r²SCAN+rVV10 single point with band energies (12 atoms, 32 k-points, bands at 60 k-points): 7 s on 16 vCPUs (AMD EPYC).", "r²SCAN+rVV10 single point with band energies (12 atoms, 32 k-points, bands at 16 k-points): 17 s on 4 vCPUs (Intel Xeon).", "Together these used 8.7 vCPU-minutes."]}}